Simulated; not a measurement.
{"formula": "Na2S·5H2O", "space_group": "Cmcm", "property": "band gap", "method": {"name": "HSE06, without phonons or spin–orbit coupling, but for the values that name the coupling", "program": "dft"}, "structure": {"cell": {"a": 6.375, "b": 12.357, "c": 8.562}, "sites": [["Na", "4a", 0, 0, 0], ["Na", "4c", 0, 0.4546, 0.25], ["O", "4c", 0, 0.0919, 0.25], ["O", "16h", 0.2404, 0.3774, 0.074], ["H", "8g", 0.1237, 0.1386, 0.25], ["H", "16h", 0.1725, 0.3512, 0.5218], ["H", "16h", 0.1863, 0.1848, 0.6206], ["S", "4c", 0, 0.6867, 0.25]], "relaxed_in": "r²SCAN+rVV10", "starting_structure": "a measured one from the Crystallography Open Database"}, "values": {"band_gap_eV": 4.75, "gap_type": "direct", "valence_top_at": "Γ", "conduction_bottom_at": "Γ", "least_direct_gap_eV": 4.75, "band_gap_with_spin_orbit_eV": 4.75}, "ground_state": {"method": "r²SCAN+rVV10", "program": "dft", "energy_above_hull_meV_per_atom": 0, "band_gap_eV": 3.95, "magnetic_order": "none"}, "notes_on_the_results": {"notes": ["Spin–orbit coupling doesn't change the gap in r²SCAN on this structure, and so is taken not to change HSE06's."], "on_the_method": {"known_error": "In our tests on crystals other than halides to which it gave 4 to 6 eV, HSE06 missed 14 measured band gaps by 0.4 eV on average, nearly always too narrow, and 28 edges of absorption by as much, either way."}}, "run_times": {"this_property": ["HSE06 single point with band energies (36 atoms, 3×3×3 k-mesh, bands at 5 k-points): 23 s on 16 vCPUs (AMD EPYC).", "r²SCAN single point (36 atoms, 36 k-points): 9 s on 4 vCPUs (AMD EPYC).", "r²SCAN single point (36 atoms, 144 k-points): 8 s on 16 vCPUs (AMD EPYC).", "r²SCAN single point with band energies (36 atoms, 36 k-points, bands at 48 k-points): 8 s on 16 vCPUs (AMD EPYC).", "r²SCAN single point with band energies (36 atoms, 36 k-points, bands at 8 k-points): 10 s on 4 vCPUs (AMD EPYC).", "r²SCAN+SOC single point with band energies (36 atoms, 36 k-points, with a search for the band edges over many further k-points): 17 s on 16 vCPUs (AMD EPYC).", "Together these used 16 vCPU-minutes.", "Of these, the runs added for a study of the band edges with spin–orbit coupling (methods run: r²SCAN, r²SCAN+SOC) used 10 vCPU-minutes.", "A calculation may also rest on runs that weren't added for it."]}}